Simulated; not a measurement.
{"formula": "RbKAu4P2", "space_group": "I-4m2", "property": "spin–orbit splittings at the band edges", "method": {"name": "r²SCAN with spin–orbit coupling", "program": "dft", "known_error": "In our tests on 11 semiconductors with no atom heavier than tellurium, r²SCAN's split-off energies were typically 5% under the measured ones (in Carrier and Wei, arXiv:cond-mat/0403409), while its gaps are usually too narrow, and its spin splittings have had only one test against measurement (Sakano et al., arXiv:1205.3005)."}, "notes": ["The bands, and so the gap, were made self-consistent with spin–orbit coupling, with no atom moved.", "The remaining notes are on the crystal's structure and ground state.", "With spin–orbit coupling a gap in r²SCAN+rVV10 is usually too narrow, so it needn't be nearer the real one than the gap without."], "caution": "The crystal's structure or ground state is in some doubt; see the notes after the results.", "values": {"r²SCAN_gap_without_the_coupling_eV": 0.72, "r²SCAN_gap_with_the_coupling_eV": 0.57, "valence_top_at": "Γ", "conduction_bottom_at": "Γ", "valence_spin_splitting_meV": 0, "valence_spin_splitting_coefficient_α_eV_Å": "under 0.05", "conduction_spin_splitting_meV": 0, "conduction_spin_splitting_coefficient_α_eV_Å": 0.15}, "structure": {"cell": {"a": 5.724, "c": 14.74}, "sites": [["Rb", "2a", 0, 0, 0], ["K", "2c", 0, 0.5, 0.25], ["Au", "8i", 0.2491, 0, 0.3744], ["P", "2b", 0, 0, 0.5], ["P", "2d", 0, 0.5, 0.75]], "relaxed_in": "r²SCAN+rVV10", "starting_structure": "a calculated one from the Open Quantum Materials Database"}, "ground_state": {"method": "r²SCAN+rVV10", "program": "dft", "energy_above_hull_meV_per_atom": 58, "magnetic_order": "none"}, "notes_on_the_results": {"notes": ["Without the coupling, neither edge is a threefold level that lies clear of the other bands, so no split-off energy is given.", "Spins at the valence edge: the band's two branches lie within 1 meV of each other. Near Γ they have no splitting that is linear in k, or one with a coefficient under 0.05 eV Å. The fit gives about 0.040, which is too small to be resolved here.", "Spins at the conduction edge: the band's two branches lie within 1 meV of each other. Near Γ they part by 2αk, with a linear coefficient α of 0.15 eV Å across [0 0 1] and next to nothing along it. The spins turn the opposite way to k as k goes round the point, in Dresselhaus's pattern. Their component along any one axis makes up at most 50% of their squared length, with each direction of k weighted by its splitting squared. Rashba's pattern makes up 0% of the spins' squared length, with the same weights.", "The remaining notes are on the crystal's structure and ground state.", "The crystal's relaxation began in space group I-4 with 8 atoms in the primitive cell, and ended within 0.03 Å of the higher symmetry of space group I-4m2.", "At its size, the gap in r²SCAN+rVV10 is typically 20 to 40% too narrow, by our tests, and can be under half the real one."]}, "run_times": {"this_property": ["r²SCAN single point, 2 runs (8 atoms): 7 s (36 k-points) and 18 s (200 k-points) on 4 vCPUs (Intel Xeon).", "r²SCAN single point with band energies, 5 runs (8 atoms, 128 k-points): from 16 s (bands at 9 k-points) to 38 s (bands at 85 k-points) on 4 vCPUs (Intel Xeon), summing to 1.9 min.", "r²SCAN+SOC single point with band energies (8 atoms, 75 k-points, with a search for the band edges over many further k-points): 52 s on 16 vCPUs (Intel Xeon).", "Together these used 23 vCPU-minutes."]}}